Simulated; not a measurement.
{"formula": "CrO3", "space_group": "Pmc2_1", "property": "relaxed structure and formation energy", "method": {"name": "r²SCAN+rVV10", "program": "dft", "known_error": "On crystals of molecules or chains in our tests, it missed measured formation enthalpies by 0.07 eV per atom and volumes by 3% on average. Its competing phases and elements may have used any of our builds. Put on one zero, their energies agreed within 0.13 meV per atom in nine of ten, but about one magnetic run in fifty ended in another state."}, "notes": ["The hull is built from a list of measured and predicted phases of these elements, in the same method. Most of those were relaxed by a learned potential and then loosely by DFT, which in a few left the potential's cell as it was.", "In our tests the cohesive energies of 22 transition metals missed by 0.4 eV per atom on average, and a compound carries its elements' errors in proportion.", "A label such as O1 counts that element's sites, in the structure's order.", "The formation energy is relative to antiferromagnetic bcc Cr and O₂ molecules.", "The gap in r²SCAN+rVV10 is typically 20 to 30% too narrow, by our tests."], "structure": {"cell": {"a": 3.069, "b": 6.475, "c": 5.414}, "sites": [["Cr", "2a", 0, 0.2296, 0], ["O", "2a", 0, 0.0048, 0.4245], ["O", "2a", 0, 0.3536, 0.7517], ["O", "2b", 0.5, 0.2834, 0.1447]], "relaxed_in": "r²SCAN+rVV10", "before_relaxation": {"source": "a calculated one from the Alexandria database", "space_group": "Pmc2_1", "cell": {"a": 3.13, "b": 6.496, "c": 6.157}, "sites": [["Cr", "2a", 0, 0.2246, 0], ["O", "2a", 0, 0.0124, 0.4315], ["O", "2a", 0, 0.3526, 0.7794], ["O", "2b", 0.5, 0.2757, 0.1285]]}}, "values": {"formation_energy_eV_per_atom": -1.611, "energy_above_hull_meV_per_atom": 90, "cohesive_energy_eV_per_atom": 4.68, "band_gap_eV": 1.88, "gap_is_direct": false, "least_direct_gap_eV": 2.0, "density_g_per_cm3": 3.09, "volume_Å3_per_atom": 13.45, "magnetic_order": "none", "dimensions_of_bonding": 1, "is_polar": true, "nearest_neighbours_Å": {"Cr–O": 1.57}, "neighbours": {"Cr": "4 O (2 at 1.57 and 2 at 1.76 Å) [CrO₄ tetrahedron, uneven bonds, angles 106 to 122°]", "O1": "1 Cr at 1.57 Å", "O2": "1 Cr at 1.57 Å", "O3": "2 Cr at 1.76 Å (122° apart)"}, "shortest_distances_of_other_pairs_Å": {"Cr–Cr": 3.07}, "lowest_mixture_of_other_formulas": [{"formula": "CrO2", "space_group": "P4_2/mnm", "share_of_atoms": 0.75, "formation_energy_eV_per_atom": -2.245, "structure_is_from": "the Materials Project"}, {"formula": "O2", "space_group": "C2/m", "share_of_atoms": 0.25, "formation_energy_eV_per_atom": -0.068, "structure_is_from": "the Materials Project"}], "energy_above_that_mixture_meV_per_atom": 90}, "measured": ["Measured on CrO3 (Ama2): band gap 2.0 eV.", "Measured on CrO3 (Ama2): cohesive energy 1733.6 kJ/mol (298.15 K, atomisation enthalpy at 298 K).", "Measured on CrO3 (Ama2): cohesive energy 1733.6 kJ/mol (298 K).", "Measured on CrO3 (orthorhombic, Ama2): density 2.82 g/cm³ (X-ray).", "Measured on CrO3 (Ama2): density 2.8 g/cm³.", "Measured on CrO3 (Ama2): density 2.74 g/cm³.", "Measured on CrO3 (Ama2): formation enthalpy -578 kJ/mol (298 K).", "Measured on CrO3 (Ama2): formation enthalpy -578 kJ/mol, or -1.5 eV/atom (298 K).", "Measured on CrO3 (Ama2): formation enthalpy -579.9 kJ/mol (298 K).", "Measured on CrO3 (Ama2): optical gap 2.0 eV (crystalline).", "Measured on CrO3 (Ama2): optical gap 2.0 eV.", "Measured on CrO3 (phase not stated): optical gap 2.0 eV (crystalline phase).", "Measured on CrO3 (Ama2): volume 14.71 Å³/atom (diffraction)."], "notes_on_the_results": {"notes": ["DFT reaches this structure both by itself and after a learned potential has taken the relaxation's first steps. No distortion of lower symmetry was looked for, except any that an order of spins or orbitals brings, so the crystal may be unstable against one.", "Through its 4 O, Cr shares corners with 2 Cr (Cr–O–Cr 122°).", "The strongest bonds, judged by their lengths, form chains, and the shortest contact between those is O–O at 2.71 Å.", "Another structure of this formula, one from the Materials Project in space group Ama2, lies 47 meV per atom below the crystal. That structure has a formation energy of −1.658 eV per atom and 13.7 Å³ per atom, and is listed with 8 atoms in its primitive cell. On its own mesh of k-points, that structure's gap is 2.3 eV in r²SCAN+rVV10.", "No lower state came from starting with parallel or opposed spins.", "The band gap is indirect, from a point near k = (0.31, 0, 0) to the zone-boundary point k = (0.5, 0.5, 0). The least direct gap lies at the zone-boundary point k = (0.5, 0.5, 0). Here k is in the reciprocal axes of the conventional cell."]}, "run_times": {"relaxation_and_ground_state": ["The learned potential PET-OMat, first guess at the structure, which DFT may not use (8 atoms): 8 s on 4 vCPUs (Intel Xeon).", "r²SCAN+rVV10 single point, 7 runs (8 atoms): from 6 s (60 k-points, light settings) to 24 s (192 k-points, spin-polarised, light settings) on 4 vCPUs (Intel Xeon), summing to 1.9 min.", "r²SCAN+rVV10 single point, 3 runs (16 atoms, spin-polarised, light settings): from 7 s (96 k-points) to 9 s (80 k-points) on 16 vCPUs (Intel Xeon), summing to 25 s.", "r²SCAN+rVV10 relaxation, 4 runs (8 atoms): from 14 s (90 k-points, 2 steps) to 25 s (60 k-points, 8 steps) on 4 vCPUs (Intel Xeon), summing to 69 s.", "r²SCAN+rVV10 relaxation (8 atoms, 360 k-points, 2 steps): 6 s on 16 vCPUs (Intel Xeon).", "r²SCAN+rVV10 single point with band energies, 3 runs (8 atoms, 90 k-points): from 10 s (bands at 14 k-points) to 16 s (bands at 118 k-points) on 4 vCPUs (Intel Xeon), summing to 37 s.", "Together these used 23 vCPU-minutes."]}}